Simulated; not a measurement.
{"formula": "Ba6RhAu2S", "space_group": "R3", "property": "plasma frequency and Fermi velocity", "method": {"name": "r²SCAN", "program": "The DFT code and BoltzTraP2 26.3.1", "known_error": "In our tests on 28 metals, its plasma frequencies missed the measured ones by 13% in the median and were mostly too high, most of all in the magnets Fe and FeSn, at 1.7 and 2.6 times the measured."}, "notes": ["BoltzTraP2 interpolated the bands from 825 irreducible k-points. The sums over the Fermi surface are at 300 K, without spin–orbit coupling. The plasma frequency is Drude's, unscreened. All electrons are taken to have one mean free path λ, which isn't calculated. Correlations that make electrons heavier are left out."], "structure": {"cell": {"a": 7.971, "c": 22.471}, "sites": [["Ba", "9b", 0.0034, 0.6357, 0], ["Ba", "9b", 0.0132, 0.3728, 0.4956], ["Rh", "3a", 0, 0, 0.7409], ["Au", "3a", 0, 0, 0.4319], ["Au", "3a", 0, 0, 0.929], ["S", "3a", 0, 0, 0.2419]], "relaxed_in": "r²SCAN", "starting_structure": "a calculated one from the Alexandria database"}, "values": {"plasma_frequency_eV": 1.66, "rms_fermi_velocity_1e5_m_per_s": 2.44, "resistivity_times_mean_free_path_1e-16_ohm_m2": 46.3, "lowest_plasma_frequency_eV": 1.54, "highest_plasma_frequency_eV": 1.87, "resistivity_times_mean_free_path_along_best_axis_1e-16_ohm_m2": 39.7, "resistivity_times_mean_free_path_along_worst_axis_1e-16_ohm_m2": 50.4}, "ground_state": {"method": "r²SCAN", "program": "dft", "energy_above_hull_meV_per_atom": 88, "magnetic_order": "none"}, "notes_on_the_results": {"notes": ["The plasma frequency is 1.54 eV in the ab plane and 1.87 along c, with a root mean square of 1.66. On their own k-mesh, these sums have 0.73 states per eV and atom at the Fermi level.", "The resistivity times λ is 50.4 × 10⁻¹⁶ Ω m² in the ab plane and 39.7 along c, with a harmonic mean of 46.3."]}, "run_times": {"this_property": ["r²SCAN single point with band energies, 7 runs (10 atoms, 5×5×5 k-mesh): from 10 s (bands at 40 k-points) to 61 s (bands at 825 k-points) on 16 vCPUs (AMD EPYC), summing to 4.2 min.", "BoltzTraP2, band interpolation and Boltzmann transport, 4 runs (10 atoms, 5 bands): from 2 s (40 irreducible k-points) to 4 s (825 irreducible k-points) on 4 vCPUs (AMD EPYC), summing to 11 s.", "Together these used 68 vCPU-minutes."]}}